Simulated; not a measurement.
{"material": "amorphous Ge₂₇As₁₉Te₅₄", "nominal_atomic_percent": {"As": 19.0, "Ge": 27.0, "Te": 54.0}, "how_its_cells_were_made": "A learned potential (a NEP) cooled 6 melts of about 100 atoms (starting temperature 1200 K) at 0.7 K/ps, under 0.3 GPa, and another, PET-MAD, annealed them. VASP, in r²SCAN+rVV10 without spin, then relaxed each glass's atoms and volume at 0 K. The melts were cooled under a load, which was chosen to bring six trial glasses near their measured densities. So fast a quench leaves more disorder than a real glass has, and the composition may really crystallise or unmix.", "cell": "Number 3 of 6. One cell's values scatter about the glass's.", "atoms_in_the_cell": {"As": 18, "Ge": 26, "Te": 52}, "structure": {"method": "A learned potential's quench, last relaxed in r²SCAN+rVV10 by our DFT code.", "cubic_cell_side_angstrom": 14.569, "positions_angstrom": {"As": [[11.41, 14.09, 1.63], [4.46, 6.02, 1.5], [3.93, 9.97, 10.3], [8.19, 9.82, 7.78], [14.07, 3.78, 10.85], [10.65, 3.64, 9.99], [8.85, 2.63, 12.59], [8.7, 0.42, 9.02], [10.23, 9.37, 0.53], [12.56, 11.92, 1.94], [12.71, 1.76, 13.24], [4.34, 0.65, 12.91], [12.66, 9.76, 0.17], [13.86, 6.04, 9.87], [13.53, 11.53, 8.06], [1.39, 12.94, 13.27], [10.32, 9.26, 8.87], [14.38, 4.06, 8.42]], "Ge": [[13.23, 8.33, 2.15], [4.61, 5.75, 5.83], [7.71, 1.71, 1.79], [3.32, 2.56, 7.39], [6.03, 13.16, 2.55], [12.66, 4.95, 4.25], [4.9, 9.81, 1.88], [14.34, 4.55, 0.19], [11.31, 13.98, 6.36], [0.78, 9.58, 12.4], [11.4, 5.95, 9.63], [6.82, 6.47, 2.09], [13.0, 8.49, 5.88], [3.43, 14.4, 4.73], [10.76, 3.01, 14.16], [14.07, 12.38, 4.02], [7.64, 6.35, 9.95], [7.3, 4.45, 13.48], [1.66, 5.62, 3.55], [12.1, 3.14, 8.02], [6.79, 7.88, 8.17], [7.2, 11.21, 9.53], [0.33, 0.64, 6.83], [3.21, 10.72, 3.72], [10.24, 13.5, 13.99], [6.22, 0.42, 8.98]], "Te": [[13.83, 3.35, 2.57], [7.13, 6.31, 6.15], [7.06, 8.85, 3.14], [4.37, 8.78, 7.96], [0.12, 9.62, 3.94], [3.47, 5.07, 8.11], [7.51, 4.37, 3.54], [11.27, 6.94, 3.26], [5.72, 11.81, 0.38], [8.5, 6.39, 0.11], [1.98, 4.14, 11.67], [10.3, 2.54, 2.08], [2.1, 0.92, 8.94], [0.69, 6.92, 1.26], [2.02, 2.48, 5.12], [10.84, 3.79, 5.8], [14.5, 6.12, 5.69], [9.79, 7.59, 11.04], [4.55, 0.76, 2.42], [5.77, 1.78, 6.77], [5.87, 5.66, 11.67], [6.27, 9.77, 11.54], [3.32, 7.62, 4.54], [2.01, 1.97, 13.35], [9.48, 11.09, 13.23], [7.98, 0.44, 13.81], [13.21, 8.14, 12.66], [8.37, 4.06, 8.78], [14.51, 11.82, 11.37], [1.54, 10.66, 0.1], [10.65, 7.07, 7.34], [12.72, 0.42, 4.46], [9.16, 12.74, 10.28], [11.55, 14.43, 11.93], [2.45, 8.0, 11.17], [0.91, 12.53, 6.58], [4.76, 3.7, 4.17], [12.58, 0.5, 8.47], [14.39, 9.09, 8.16], [11.54, 11.3, 6.32], [1.81, 13.12, 2.79], [5.06, 3.85, 0.11], [8.46, 13.95, 2.98], [8.72, 14.42, 6.44], [5.36, 2.01, 10.89], [13.7, 0.29, 0.58], [3.51, 13.05, 11.71], [5.37, 11.95, 4.75], [11.88, 5.32, 13.82], [5.28, 12.62, 8.5], [10.49, 10.58, 2.84], [4.41, 8.11, 14.48]]}}, "density": {"method": "The volume that VASP's r²SCAN+rVV10 gave after the learned potential's quench.", "known_error": "It was about 4% under the measured density in 32 chalcogenide glasses and films.", "g_per_cm3": 5.3}, "thermal_conductivity": {"method": "Calculated by the harmonic theory of Allen and Feldman, in r²SCAN+rVV10 without spin, by our plane-wave PAW DFT code. That relaxed the cell's atoms again at its volume, to 0.003 eV/Å, and found its force constants by perturbation theory, at 300 eV and Γ. They were interpolated to 4×4×4 wavevectors. The long-ranged forces of the Born charges are left out in this cell, where the filled and empty levels at that k-point, which may be a defect's, lie within 0.5 eV, and the levels there are smeared by 0.05 eV. A mode's diffusivity sums its couplings to the others by the heat flux, and we gave that sum's delta function a Gaussian's standard deviation of 0.32 meV, which is four spacings of the lower half of the modes. The modes have Bose–Einstein statistics, and the structure is frozen at every temperature. Anharmonicity, the long free paths of sound waves, any electrons' heat and a film's interfaces are left out.", "known_error": "It usually reads low, and it failed its check on changes. For about 35 chalcogenide glasses and films at room temperature, it gave a median of about 0.75 of the measured value, and 0.6 to 1.15 for eight in ten. Most bulk selenides read about 0.7, as did Ge₂Sb₂Te₅, the best-measured film, while one laboratory's films and two Te-rich glasses mostly read high. It followed the changes among bulk Ge–Ga–Se glasses, but among like tellurides it did worse than assuming none. Other temperatures are unchecked, and many such glasses soften or crystallise below 600 K.", "cautions": ["Some of these results are doubtful; see the notes after them."], "at_300_k_w_per_m_k": 0.139, "along_x_y_and_z_at_300_k_w_per_m_k": [0.133, 0.17, 0.115], "by_temperature_w_per_m_k": {"100 K": 0.131, "150 K": 0.136, "200 K": 0.138, "250 K": 0.139, "300 K": 0.139, "400 K": 0.14, "500 K": 0.14, "600 K": 0.14}, "notes_on_the_results": {"cautions": ["In this cell, some interpolated modes away from Γ are imaginary, and are left out."]}}, "run_times": ["r²SCAN+rVV10 relaxation, perturbation theory and Allen–Feldman sums in our DFT code (96 atoms): 896 s on 16 vCPUs (AMD EPYC)."]}